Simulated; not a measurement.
{"series": "Permittivity and gap: rutile TiO₂ with 1 Al for Ti and 1 interstitial H in 8 formula units, in the lowest arrangement found, as a (hkl) film clamped to the lattice of MoO₂", "what_changes": "the film's plane", "about": "These values are gathered from the members' own records, and the series may have further members that aren't given here. A pair of members is compared in the methods that have both. The methods disagree on it if two put it in opposite orders, each by more than any stated margin, and it's otherwise too close to tell if one is within that margin. Signs are counted likewise. A percentage is null where the mean size is within the margin. Agreement between methods doesn't show that they're right.", "quantities": [{"quantity": "1000 over the static permittivity normal to the film", "methods_and_checks": ["DFT in VASP at 0 K, in small ordered cells, from structures that the learned potential PET-MAD proposed. Each functional has its own relaxations. A ferroelectric cell's permittivity is that of one frozen domain. So a dopant or strain that makes it more polar can lower it here, and yet raise it at room temperature, by bringing the Curie point nearer. No such permittivity has a check against measurements. Of the checks against measurements that bear on such cells, r²SCAN+rVV10 passed 1 and missed 4, as the members' records say. It missed the check of changes with doping and alloying. A doped cell is one arrangement in one shape of cell, either of which can decide the sign of a change. Undoped rutile TiO₂ is much too soft here. Its permittivity in r²SCAN+rVV10 is about 270 along a and 440 along c, against a measured 90 and 167 at room temperature, and 115 and 251 at 4 K (Samara and Peercy). So it probably turns polar too readily with strain or dopants. In PBEsol even the stress-free crystal distorts, by its vibration at (½, ½, ¼), which the real one doesn't."], "members": [{"member": "(101)", "note": "By formal charges, its ions' shifts give a polarisation in µC/cm² of 22.6 in r²SCAN+rVV10, 23.6 in PBEsol and 20.9 in the LDA. Since the film keeps the shear of its dopants' order, lengths in its plane differ by up to 1.4% in r²SCAN+rVV10 from those of an unsheared film on that electrode, whose permittivity could differ by tens of percent. Its own record lists a doubt.", "r²SCAN+rVV10": 14.4, "PBEsol": 13.4, "LDA": 12.9}, {"member": "(110)", "note": "By formal charges, its ions' shifts give a polarisation in µC/cm² of 13.6 in r²SCAN+rVV10, 13.7 in PBEsol and 12.7 in the LDA.", "r²SCAN+rVV10": 20.1, "PBEsol": 18.6, "LDA": 20.6}], "agreement": {"margin": 0.4, "all methods": {"on_each_member's_sign": {"agree": 2, "disagree": 0}, "on_each_pair's_order": {"agree": 1, "disagree": 0}}, "PBEsol against r²SCAN+rVV10": {"on_each_member's_sign": {"agree": 2, "disagree": 0}, "on_each_pair's_order": {"agree": 1, "disagree": 0}, "mean_difference": -1.25, "mean_absolute_difference_as_percent_of_the_mean_size": 7.2, "mean_absolute_difference_in_changes_between_members_as_percent_of_their_mean_size": 8.8}, "LDA against r²SCAN+rVV10": {"on_each_member's_sign": {"agree": 2, "disagree": 0}, "on_each_pair's_order": {"agree": 1, "disagree": 0}, "mean_difference": -0.5, "mean_absolute_difference_as_percent_of_the_mean_size": 5.8, "mean_absolute_difference_in_changes_between_members_as_percent_of_their_mean_size": 35.1}}}, {"quantity": "1000 over the mean static permittivity", "methods_and_checks": ["DFT in VASP at 0 K, in small ordered cells, from structures that the learned potential PET-MAD proposed. Each functional has its own relaxations. A ferroelectric cell's permittivity is that of one frozen domain. So a dopant or strain that makes it more polar can lower it here, and yet raise it at room temperature, by bringing the Curie point nearer. No such permittivity has a check against measurements. Of the checks against measurements that bear on such cells, r²SCAN+rVV10 passed 1 and missed 4, as the members' records say. It missed the check of changes with doping and alloying. A doped cell is one arrangement in one shape of cell, either of which can decide the sign of a change. Undoped rutile TiO₂ is much too soft here. Its permittivity in r²SCAN+rVV10 is about 270 along a and 440 along c, against a measured 90 and 167 at room temperature, and 115 and 251 at 4 K (Samara and Peercy). So it probably turns polar too readily with strain or dopants. In PBEsol even the stress-free crystal distorts, by its vibration at (½, ½, ¼), which the real one doesn't."], "members": [{"member": "(101)", "note": "By formal charges, its ions' shifts give a polarisation in µC/cm² of 22.6 in r²SCAN+rVV10, 23.6 in PBEsol and 20.9 in the LDA. Since the film keeps the shear of its dopants' order, lengths in its plane differ by up to 1.4% in r²SCAN+rVV10 from those of an unsheared film on that electrode, whose permittivity could differ by tens of percent. Its own record lists a doubt.", "r²SCAN+rVV10": 14.0, "PBEsol": 13.4, "LDA": 13.0}, {"member": "(110)", "note": "By formal charges, its ions' shifts give a polarisation in µC/cm² of 13.6 in r²SCAN+rVV10, 13.7 in PBEsol and 12.7 in the LDA.", "r²SCAN+rVV10": 20.0, "PBEsol": 18.2, "LDA": 18.6}], "agreement": {"margin": 0.4, "all methods": {"on_each_member's_sign": {"agree": 2, "disagree": 0}, "on_each_pair's_order": {"agree": 1, "disagree": 0}}, "PBEsol against r²SCAN+rVV10": {"on_each_member's_sign": {"agree": 2, "disagree": 0}, "on_each_pair's_order": {"agree": 1, "disagree": 0}, "mean_difference": -1.2, "mean_absolute_difference_as_percent_of_the_mean_size": 7.1, "mean_absolute_difference_in_changes_between_members_as_percent_of_their_mean_size": 20.0}, "LDA against r²SCAN+rVV10": {"on_each_member's_sign": {"agree": 2, "disagree": 0}, "on_each_pair's_order": {"agree": 1, "disagree": 0}, "mean_difference": -1.2, "mean_absolute_difference_as_percent_of_the_mean_size": 7.1, "mean_absolute_difference_in_changes_between_members_as_percent_of_their_mean_size": 6.7}}}, {"quantity": "the permittivity between fields of ±1 MV/cm normal to the film", "methods_and_checks": ["DFT in VASP at 0 K, in small ordered cells, from structures that the learned potential PET-MAD proposed. Each functional has its own relaxations. Of the checks against measurements that bear on such cells, r²SCAN+rVV10 passed none and missed 1, as the members' records say. A doped cell is one arrangement in one shape of cell, either of which can decide the sign of a change."], "members": [{"member": "(101)", "note": "Since the film keeps the shear of its dopants' order, lengths in its plane differ by up to 1.4% in r²SCAN+rVV10 from those of an unsheared film on that electrode, whose permittivity could differ by tens of percent. Its own record lists a doubt.", "r²SCAN+rVV10": 69.2, "PBEsol": 74.3, "LDA": 77.0}, {"member": "(110)", "r²SCAN+rVV10": 50.2, "PBEsol": 54.8, "LDA": 48.5}], "agreement": {"margin": 2.1, "all methods": {"on_each_member's_sign": {"agree": 2, "disagree": 0}, "on_each_pair's_order": {"agree": 1, "disagree": 0}}, "PBEsol against r²SCAN+rVV10": {"on_each_member's_sign": {"agree": 2, "disagree": 0}, "on_each_pair's_order": {"agree": 1, "disagree": 0}, "mean_difference": 4.85, "mean_absolute_difference_as_percent_of_the_mean_size": 8.1, "mean_absolute_difference_in_changes_between_members_as_percent_of_their_mean_size": 2.6}, "LDA against r²SCAN+rVV10": {"on_each_member's_sign": {"agree": 2, "disagree": 0}, "on_each_pair's_order": {"agree": 1, "disagree": 0}, "mean_difference": 3.05, "mean_absolute_difference_as_percent_of_the_mean_size": 8.0, "mean_absolute_difference_in_changes_between_members_as_percent_of_their_mean_size": 50.0}}}, {"quantity": "the gap, in eV", "methods_and_checks": ["DFT in VASP at 0 K, in small ordered cells, from structures that the learned potential PET-MAD proposed. Each functional has its own relaxations, but for the hybrids and any G₀W₀, which are on the r²SCAN+rVV10 structures. Of the checks against measurements that bear on such cells, HSE06 passed 1 and missed none, as the members' records say. A doped cell is one arrangement in one shape of cell, either of which can decide the sign of a change."], "members": [{"member": "(101)", "note": "Since the film keeps the shear of its dopants' order, lengths in its plane differ by up to 1.4% in r²SCAN+rVV10 from those of an unsheared film on that electrode, whose permittivity could differ by tens of percent. Its own record lists a doubt.", "r²SCAN+rVV10": 2.65, "PBEsol": 2.31, "LDA": 2.22, "HSE06": 3.85, "dielectric-dependent hybrid": 3.75}, {"member": "(110)", "r²SCAN+rVV10": 2.73, "PBEsol": 2.34, "LDA": 2.3, "HSE06": 3.92, "dielectric-dependent hybrid": 3.82}], "agreement": {"margin": 0.02, "all methods": {"on_each_member's_sign": {"agree": 2, "disagree": 0}, "on_each_pair's_order": {"agree": 1, "disagree": 0}}, "PBEsol against r²SCAN+rVV10": {"on_each_member's_sign": {"agree": 2, "disagree": 0}, "on_each_pair's_order": {"agree": 1, "disagree": 0}, "mean_difference": -0.365, "mean_absolute_difference_as_percent_of_the_mean_size": 13.6, "mean_absolute_difference_in_changes_between_members_as_percent_of_their_mean_size": 62.5}, "LDA against r²SCAN+rVV10": {"on_each_member's_sign": {"agree": 2, "disagree": 0}, "on_each_pair's_order": {"agree": 1, "disagree": 0}, "mean_difference": -0.43, "mean_absolute_difference_as_percent_of_the_mean_size": 16.0, "mean_absolute_difference_in_changes_between_members_as_percent_of_their_mean_size": 0.0}, "HSE06 against r²SCAN+rVV10": {"on_each_member's_sign": {"agree": 2, "disagree": 0}, "on_each_pair's_order": {"agree": 1, "disagree": 0}, "mean_difference": 1.2, "mean_absolute_difference_as_percent_of_the_mean_size": 44.4, "mean_absolute_difference_in_changes_between_members_as_percent_of_their_mean_size": 12.5}, "dielectric-dependent hybrid against r²SCAN+rVV10": {"on_each_member's_sign": {"agree": 2, "disagree": 0}, "on_each_pair's_order": {"agree": 1, "disagree": 0}, "mean_difference": 1.09, "mean_absolute_difference_as_percent_of_the_mean_size": 40.7, "mean_absolute_difference_in_changes_between_members_as_percent_of_their_mean_size": 12.5}}}]}